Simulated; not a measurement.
{"material": "β-AlIn₀.₅Ga₀.₅O₃/β-Ga₂O₃ on β-Ga₂O₃(001)", "family": "junctions of β-Ga₂O₃'s alloys", "design": {"substrate": "beta-Ga2O3", "face": "001", "first": "beta-AlIn0.5Ga0.5O3", "second": "beta-Ga2O3"}, "junction": "β-AlIn₀.₅Ga₀.₅O₃/β-Ga₂O₃ on β-Ga₂O₃(001)", "structure": "β-gallia", "substrate": "β-Ga₂O₃", "face": "(001)", "method": {"program": "dft", "version": "0.2.0 for most permittivities and relaxations of superlattices", "settings": "PAW at 520 eV. Each layer is relaxed in r²SCAN as a strained bulk crystal. Its band edges are those of a dielectric-dependent hybrid, which is PBE0 with its share of exact exchange set once to the inverse of the layer's electronic permittivity in r²SCAN. r²SCAN adds the shifts from a finer k-mesh and from spin–orbit coupling. The potentials at the atoms of an r²SCAN superlattice line up the two layers, whose middles are held while the interfaces relax, and the barriers are the mean of its two interfaces'."}, "check_against_measurements": {"summary": "The barrier for electrons was compared with 10 measured junctions of β-(Al,Ga)₂O₃ on β-Ga₂O₃ (Bhuiyan et al., 2020, 2021 and 2023; Wakabayashi et al., 2018), each a valence offset from photoemission plus measured gaps, with up to 52% Al, which was rounded to eighths. Its mean error was 0.07 eV in a value and 0.12 eV in a change between two junctions, but nine of the ten come from one laboratory and are uncertain by 0.15 to 0.2 eV, and four are on (100), which isn't offered here since its calculated value depends by up to 0.2 eV on where the alloy's cell is cut. The barrier for holes, on which the type of alignment rests, failed its check, and the face's effect, alloys with In or more Al, other substrates and the gaps are unchecked.", "properties": {"barrier for electrons": {"bar": "met", "least_change_taken_as_resolved": "0.2 eV"}}, "failed": {"barrier for holes": "an error in a change of 0.133 eV, against a bar of 0.06 and 0.125 for predicting no change"}}, "warnings": "An alloy is one small ordered cell, the interfaces are undoped, and the atoms don't vibrate. Whether a layer could be grown, or would relax its strain, separate or take another structure, is untested.", "definitions": "The barrier for electrons is the second layer's conduction edge less the first's, and that for holes is the first's valence edge less the second's. Of the four methods, the last is the result, and the only one that the check against measurements speaks of. The substrate only sets the lattice in the plane. Strain is positive under tension, against a lattice that in an alloy is interpolated linearly between calculated ones.", "barriers_from_the_first_layer_into_the_second_eV": {"r²SCAN": {"electrons": -0.171, "holes": 0.243}, "HSE06": {"electrons": -0.082, "holes": 0.242}, "dielectric-dependent hybrid": {"electrons": -0.167, "holes": 0.066}, "that hybrid with spin–orbit coupling": {"electrons": -0.167, "holes": 0.065}}, "calculated_alignment": "between straddling and staggered, as one barrier is under 0.1 eV", "layers": [{"material": "β-AlIn₀.₅Ga₀.₅O₃", "is_an_ordered_model_of_an_alloy": true, "strains_along_the_cell_vectors_in_the_plane_percent": [-1.14, -0.95], "principal_strains_in_the_plane_percent": [-1.14, -0.95], "strain_along_the_growth_percent": 1.13, "mean_bonds_A": {"In–O": 2.129, "Al–O": 1.969, "Al–O in tetrahedra": 1.788, "Ga–O in tetrahedra": 1.828}, "electronic_permittivity_r2scan": 3.44, "share_of_exact_exchange": 0.291, "orbitals_of_the_edges_r2scan": {"valence": {"O 2s": 0.005, "O 2p": 0.97, "Al 3p": 0.017}, "conduction": {"O 2s": 0.266, "O 2p": 0.131, "In 5s": 0.24, "In 5p": 0.022, "Al 3s": 0.103, "Al 3p": 0.01, "Ga 4s": 0.226}}, "gap_eV": {"r²SCAN": 2.951, "HSE06": 4.009, "dielectric-dependent hybrid": 5.141, "that hybrid with spin–orbit coupling": 5.142}, "structure_before_relaxing_A": {"symbols": ["O", "O", "O", "O", "O", "O", "O", "O", "O", "O", "O", "O", "In", "Al", "In", "Al", "Al", "Ga", "Al", "Ga"], "cell": [[12.254, 0.0, 0.0], [0.0, 3.039, 0.0], [-1.312956, 0.0, 5.706573]], "positions": [[1.877485, 0.0, 0.627723], [8.004485, 1.5195, 0.627723], [5.740554, 0.0, 1.466589], [11.867554, 1.5195, 1.466589], [9.560296, 0.0, 2.493773], [3.433296, 1.5195, 2.493773], [1.380748, 0.0, 3.212801], [7.507748, 1.5195, 3.212801], [5.20049, 0.0, 4.239984], [-0.92651, 1.5195, 4.239984], [9.063559, 0.0, 5.07885], [2.936559, 1.5195, 5.07885], [7.675372, 0.0, 1.791864], [1.548372, 1.5195, 1.791864], [3.265672, 0.0, 3.914709], [9.392672, 1.5195, 3.914709], [10.881984, 0.0, 1.169848], [4.754984, 1.5195, 1.169848], [0.05906, 0.0, 4.536726], [6.18606, 1.5195, 4.536726]]}, "structure_after_relaxing_A": {"symbols": ["O", "O", "O", "O", "O", "O", "O", "O", "O", "O", "O", "O", "In", "Al", "In", "Al", "Al", "Ga", "Al", "Ga"], "cell": [[12.254, 0.0, 0.0], [0.0, 3.039, 0.0], [-1.274202, 0.0, 5.734666]], "positions": [[1.663922, -0.0, 0.563453], [8.173168, 1.5195, 0.578152], [5.643856, -0.0, 1.464739], [11.813107, 1.5195, 1.430918], [9.800312, 0.0, 2.618166], [3.24516, 1.5195, 2.285575], [1.179486, -0.0, 3.1165], [7.734638, 1.5195, 3.449091], [5.335942, 0.0, 4.269928], [-0.833309, 1.5195, 4.303749], [9.315875, 0.0, 5.171214], [2.806629, 1.5195, 5.156514], [7.74507, 0.0, 1.920277], [1.377198, 1.5195, 1.688292], [3.234727, -0.0, 3.814389], [9.602599, 1.5195, 4.046374], [10.94249, 0.0, 1.196602], [4.66826, 1.5195, 1.116928], [0.037307, -0.0, 4.538065], [6.311538, 1.5195, 4.617738]]}}, {"material": "β-Ga₂O₃", "is_an_ordered_model_of_an_alloy": false, "strains_along_the_cell_vectors_in_the_plane_percent": [0.0, 0.0], "principal_strains_in_the_plane_percent": [0.0, 0.0], "strain_along_the_growth_percent": -0.01, "mean_bonds_A": {"Ga–O": 1.998, "Ga–O in tetrahedra": 1.844}, "electronic_permittivity_r2scan": 3.77, "share_of_exact_exchange": 0.265, "orbitals_of_the_edges_r2scan": {"valence": {"O 2p": 0.986, "Ga 4p": 0.005, "Ga 3d": 0.007}, "conduction": {"O 2s": 0.318, "O 2p": 0.009, "Ga 4s": 0.66, "Ga 4p": 0.012}}, "gap_eV": {"r²SCAN": 3.023, "HSE06": 4.17, "dielectric-dependent hybrid": 5.04, "that hybrid with spin–orbit coupling": 5.041}, "structure_before_relaxing_A": {"symbols": ["O", "O", "O", "O", "O", "O", "O", "O", "O", "O", "O", "O", "Ga", "Ga", "Ga", "Ga", "Ga", "Ga", "Ga", "Ga"], "cell": [[12.254, 0.0, 0.0], [0.0, 3.039, 0.0], [-1.386625, 0.0, 5.641077]], "positions": [[1.869381, 0.0, 0.620518], [7.996381, 1.5195, 0.620518], [5.721621, 0.0, 1.449757], [11.848621, 1.5195, 1.449757], [9.528103, 0.0, 2.465151], [3.401103, 1.5195, 2.465151], [1.339272, 0.0, 3.175926], [7.466272, 1.5195, 3.175926], [5.145753, 0.0, 4.19132], [-0.981247, 1.5195, 4.19132], [8.997993, 0.0, 5.020559], [2.870993, 1.5195, 5.020559], [7.65224, 0.0, 1.771298], [1.52524, 1.5195, 1.771298], [3.215135, 0.0, 3.869779], [9.342135, 1.5195, 3.869779], [10.866882, 0.0, 1.156421], [4.739882, 1.5195, 1.156421], [0.000493, 0.0, 4.484656], [6.127493, 1.5195, 4.484656]]}, "structure_after_relaxing_A": {"symbols": ["O", "O", "O", "O", "O", "O", "O", "O", "O", "O", "O", "O", "Ga", "Ga", "Ga", "Ga", "Ga", "Ga", "Ga", "Ga"], "cell": [[12.254, 0.0, 0.0], [0.0, 3.039, 0.0], [-1.386338, 0.0, 5.640738]], "positions": [[1.861229, -0.0, 0.615715], [7.988229, 1.5195, 0.615715], [5.726313, -0.0, 1.445238], [11.853313, 1.5195, 1.445238], [9.524832, -0.0, 2.462098], [3.397832, 1.5195, 2.462098], [1.34283, -0.0, 3.178639], [7.46983, 1.5195, 3.178639], [5.141349, -0.0, 4.1955], [-0.985651, 1.5195, 4.1955], [9.006433, -0.0, 5.025023], [2.879433, 1.5195, 5.025023], [7.636168, -0.0, 1.773907], [1.509168, 1.5195, 1.773907], [3.231494, -0.0, 3.866831], [9.358494, 1.5195, 3.866831], [10.86025, -0.0, 1.157464], [4.73325, 1.5195, 1.157464], [0.007411, -0.0, 4.483274], [6.134411, 1.5195, 4.483274]]}}], "superlattice": {"thicknesses_A": {"β-AlIn₀.₅Ga₀.₅O₃": 14.3, "β-Ga₂O₃": 14.1}, "atoms_held": [1, 4, 7, 10, 13, 16, 19, 21, 23, 25, 26, 28, 31, 34, 37, 39, 41, 44, 46, 48, 51, 53, 54, 56, 58, 60, 63, 66, 69, 72, 75, 78, 80, 82, 85, 88, 91, 93, 95, 98], "structure_before_relaxing_A": {"symbols": ["O", "O", "O", "O", "O", "O", "O", "O", "O", "O", "O", "O", "O", "O", "O", "O", "O", "O", "O", "O", "O", "O", "O", "O", "O", "O", "O", "O", "O", "O", "In", "In", "In", "Al", "Al", "Al", "In", "In", "Al", "Al", "Al", "Al", "Al", "Ga", "Ga", "Ga", "Al", "Al", "Ga", "Ga", "O", "O", "O", "O", "O", "O", "O", "O", "O", "O", "O", "O", "O", "O", "O", "O", "O", "O", "O", "O", "O", "O", "O", "O", "O", "O", "O", "O", "O", "O", "Ga", "Ga", "Ga", "Ga", "Ga", "Ga", "Ga", "Ga", "Ga", "Ga", "Ga", "Ga", "Ga", "Ga", "Ga", "Ga", "Ga", "Ga", "Ga", "Ga"], "cell": [[12.254, 0.0, 0.0], [0.0, 3.039, 0.0], [5.60265, 0.0, 28.43851]], "positions": [[1.663922, 0.0, 0.563453], [12.64372, 0.0, 6.298119], [11.369518, 0.0, 12.032785], [8.173168, 1.5195, 0.578152], [6.898966, 1.5195, 6.312818], [5.624764, 1.5195, 12.047484], [5.643856, 0.0, 1.464739], [4.369654, 0.0, 7.199405], [3.095452, 0.0, 12.934071], [11.813107, 1.5195, 1.430918], [10.538905, 1.5195, 7.165584], [9.264703, 1.5195, 12.90025], [9.800312, 0.0, 2.618166], [8.52611, 0.0, 8.352832], [7.251908, 0.0, 14.087498], [3.24516, 1.5195, 2.285575], [1.970958, 1.5195, 8.020241], [12.950756, 1.5195, 13.754907], [1.179486, 0.0, 3.1165], [12.159284, 0.0, 8.851166], [7.734638, 1.5195, 3.449091], [6.460436, 1.5195, 9.183757], [5.335942, 0.0, 4.269928], [4.06174, 0.0, 10.004594], [11.420691, 1.5195, 4.303749], [10.146489, 1.5195, 10.038415], [9.315875, 0.0, 5.171214], [8.041673, 0.0, 10.90588], [2.806629, 1.5195, 5.156514], [13.786427, 1.5195, 10.89118], [7.74507, 0.0, 1.920277], [6.470868, 0.0, 7.654943], [5.196666, 0.0, 13.389609], [1.377198, 1.5195, 1.688292], [12.356996, 1.5195, 7.422958], [11.082794, 1.5195, 13.157624], [3.234727, 0.0, 3.814389], [1.960525, 0.0, 9.549055], [9.602599, 1.5195, 4.046374], [8.328397, 1.5195, 9.78104], [10.94249, 0.0, 1.196602], [9.668288, 0.0, 6.931268], [8.394086, 0.0, 12.665934], [4.66826, 1.5195, 1.116928], [3.394058, 1.5195, 6.851594], [14.373856, 1.5195, 12.58626], [12.291307, 0.0, 4.538065], [11.017105, 0.0, 10.272731], [6.311538, 1.5195, 4.617738], [5.037336, 1.5195, 10.352404], [10.236555, 0.0, 17.772749], [8.850217, 0.0, 23.413487], [4.109555, 1.5195, 17.772749], [14.977217, 1.5195, 23.413487], [14.101639, 0.0, 18.602272], [12.715301, 0.0, 24.24301], [7.974639, 1.5195, 18.602272], [6.588301, 1.5195, 24.24301], [5.646158, 0.0, 19.619132], [16.51382, 0.0, 25.25987], [11.773158, 1.5195, 19.619132], [10.38682, 1.5195, 25.25987], [11.104494, 0.0, 14.694935], [9.718156, 0.0, 20.335673], [8.331818, 0.0, 25.976411], [4.977494, 1.5195, 14.694935], [15.845156, 1.5195, 20.335673], [14.458818, 1.5195, 25.976411], [14.903013, 0.0, 15.711796], [13.516675, 0.0, 21.352534], [12.130337, 0.0, 26.993272], [8.776013, 1.5195, 15.711796], [7.389675, 1.5195, 21.352534], [6.003337, 1.5195, 26.993272], [6.514097, 0.0, 16.541319], [5.127759, 0.0, 22.182057], [15.995421, 0.0, 27.822795], [12.641097, 1.5195, 16.541319], [11.254759, 1.5195, 22.182057], [9.868421, 1.5195, 27.822795], [3.757494, 0.0, 18.930941], [14.625156, 0.0, 24.571679], [9.884494, 1.5195, 18.930941], [8.498156, 1.5195, 24.571679], [12.993158, 0.0, 15.383127], [11.60682, 0.0, 21.023865], [10.220482, 0.0, 26.664603], [6.866158, 1.5195, 15.383127], [5.47982, 1.5195, 21.023865], [16.347482, 1.5195, 26.664603], [6.981576, 0.0, 18.314498], [5.595238, 0.0, 23.955236], [13.108576, 1.5195, 18.314498], [11.722238, 1.5195, 23.955236], [9.769075, 0.0, 15.99957], [8.382737, 0.0, 21.640308], [6.996399, 0.0, 27.281046], [3.642075, 1.5195, 15.99957], [14.509737, 1.5195, 21.640308], [13.123399, 1.5195, 27.281046]]}, "structure_after_relaxing_A": {"symbols": ["O", "O", "O", "O", "O", "O", "O", "O", "O", "O", "O", "O", "O", "O", "O", "O", "O", "O", "O", "O", "O", "O", "O", "O", "O", "O", "O", "O", "O", "O", "In", "In", "In", "Al", "Al", "Al", "In", "In", "Al", "Al", "Al", "Al", "Al", "Ga", "Ga", "Ga", "Al", "Al", "Ga", "Ga", "O", "O", "O", "O", "O", "O", "O", "O", "O", "O", "O", "O", "O", "O", "O", "O", "O", "O", "O", "O", "O", "O", "O", "O", "O", "O", "O", "O", "O", "O", "Ga", "Ga", "Ga", "Ga", "Ga", "Ga", "Ga", "Ga", "Ga", "Ga", "Ga", "Ga", "Ga", "Ga", "Ga", "Ga", "Ga", "Ga", "Ga", "Ga"], "cell": [[12.254, 0.0, 0.0], [0.0, 3.039, 0.0], [5.60265, 0.0, 28.43851]], "positions": [[1.721584, -0.0, 0.662668], [12.64372, 0.0, 6.298119], [11.407917, 0.0, 12.04986], [8.094819, 1.5195, 0.501304], [6.898966, 1.5195, 6.312818], [5.624192, 1.5195, 12.024149], [5.604864, -0.0, 1.491109], [4.369654, 0.0, 7.199405], [3.03002, 0.0, 12.841746], [11.830764, 1.5195, 1.424818], [10.538905, 1.5195, 7.165584], [9.300504, 1.5195, 12.946073], [9.784095, -0.0, 2.608637], [8.52611, 0.0, 8.352832], [7.180456, 0.0, 13.992157], [3.260368, 1.5195, 2.297091], [1.970958, 1.5195, 8.020241], [12.96862, 1.5195, 13.898599], [1.18763, -0.0, 3.137389], [12.159284, 0.0, 8.851166], [7.72356, 1.5195, 3.422203], [6.460436, 1.5195, 9.183757], [5.338891, -0.0, 4.297173], [4.06174, 0.0, 10.004594], [11.416241, 1.5195, 4.288143], [10.146489, 1.5195, 10.038415], [9.315875, 0.0, 5.171214], [8.061549, 0.0, 10.907948], [2.806629, 1.5195, 5.156514], [13.727082, 1.5195, 10.886261], [7.72708, 0.0, 1.862845], [6.470868, 0.0, 7.654943], [5.091015, -0.0, 13.326098], [1.388803, 1.5195, 1.764991], [12.356996, 1.5195, 7.422958], [11.147988, 1.5195, 13.187383], [3.267197, 0.0, 3.82065], [1.960525, 0.0, 9.549055], [9.583245, 1.5195, 4.040456], [8.328397, 1.5195, 9.78104], [10.943352, -0.0, 1.223432], [9.668288, 0.0, 6.931268], [8.415967, 0.0, 12.655528], [4.658448, 1.5195, 1.075749], [3.394058, 1.5195, 6.851594], [14.284604, 1.5195, 12.607226], [12.291307, 0.0, 4.538065], [11.0311, 0.0, 10.278987], [6.311538, 1.5195, 4.617738], [5.02976, 1.5195, 10.339781], [10.26409, 0.0, 17.779461], [8.850217, 0.0, 23.413487], [4.073009, 1.5195, 17.769701], [14.977217, 1.5195, 23.413487], [14.101639, 0.0, 18.602272], [12.720307, -0.0, 24.265419], [7.974639, 1.5195, 18.602272], [6.586731, 1.5195, 24.216303], [5.646158, 0.0, 19.619132], [16.520005, -0.0, 25.281595], [11.773158, 1.5195, 19.619132], [10.376226, 1.5195, 25.239966], [11.024186, 0.0, 14.592533], [9.718156, 0.0, 20.335673], [8.311771, -0.0, 25.963226], [4.971832, 1.5195, 14.838638], [15.845156, 1.5195, 20.335673], [14.480009, 1.5195, 25.99045], [14.825042, -0.0, 15.637804], [13.516675, 0.0, 21.352534], [12.086872, -0.0, 27.001769], [8.818937, 1.5195, 15.767335], [7.389675, 1.5195, 21.352534], [6.021786, 1.5195, 26.956872], [6.56098, 0.0, 16.545142], [5.127759, 0.0, 22.182057], [16.091463, 0.0, 27.931108], [12.602232, 1.5195, 16.50871], [11.254759, 1.5195, 22.182057], [9.811388, 1.5195, 27.763746], [3.757494, 0.0, 18.930941], [14.656814, 0.0, 24.578599], [9.884494, 1.5195, 18.930941], [8.475236, 1.5195, 24.561331], [12.882986, -0.0, 15.313394], [11.60682, 0.0, 21.023865], [10.191445, 0.0, 26.610105], [6.946619, 1.5195, 15.404138], [5.47982, 1.5195, 21.023865], [16.358126, 1.5195, 26.742575], [6.990005, 0.0, 18.318539], [5.595238, 0.0, 23.955236], [13.093289, 1.5195, 18.294297], [11.722238, 1.5195, 23.955236], [9.801364, 0.0, 15.999326], [8.382737, 0.0, 21.640308], [6.987781, -0.0, 27.299205], [3.542935, 1.5195, 16.026772], [14.509737, 1.5195, 21.640308], [13.099948, 1.5195, 27.225153]]}}, "run_times": ["r²SCAN relaxation of a strained layer in the DFT code (20 atoms): 36 s on 16 vCPUs (AMD EPYC).", "r²SCAN bands and permittivity of a strained layer in the DFT code (20 atoms): 65 s on 16 vCPUs (AMD EPYC).", "r²SCAN, HSE06, dielectric-dependent hybrid and spin–orbit levels of a strained layer in the DFT code (20 atoms): 93 s on 16 vCPUs (Intel Xeon).", "r²SCAN relaxation of a strained layer in the DFT code (20 atoms): 25 s on 16 vCPUs (AMD EPYC).", "r²SCAN bands and permittivity of a strained layer in the DFT code (20 atoms): 334 s on 16 vCPUs (AMD EPYC).", "r²SCAN, HSE06, dielectric-dependent hybrid and spin–orbit levels of a strained layer in the DFT code (20 atoms): 135 s on 16 vCPUs (Intel Xeon).", "r²SCAN relaxation of the superlattice (100 atoms): 192 s on 16 vCPUs (Intel Xeon)."]}